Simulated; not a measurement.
{"material": "NbB on BAs(001)", "family": "metallic compounds on III–V and II–VI semiconductors", "design": {"semiconductor": "BAs", "face": "(001)", "contact": "NbB"}, "name": "NbB on BAs(001)", "semiconductor": "BAs", "semiconductor_face": "(001)", "contact": "NbB", "contact_structure": "relaxed from COD 1511254", "contact_space_group": "Cmcm", "spin": "none, so any magnetic order is left out", "terminating_element": null, "segregated_element": null, "method": "Periodic cells of alternating semiconductor and contact, each with two interfaces and its own orientation of the contact, which takes the strain. The learned potential PET-MAD chose each cell's endings and arrangement. Our DFT code then relaxed all but the semiconductor's middle in r²SCAN (PAW, 480 eV). A barrier joins r²SCAN's Fermi level to the bulk's HSE06 band edges through the electrostatic potential in that middle, with spin–orbit coupling in the valence edge. It and the interface energy are means of the cell's two interfaces. The interface energy is against the bulk semiconductor and the strained contact, whose strain energy is the learned potential's, at the chemical potentials given, which are in the middle of any range that is left free, and against the pure element for any added atoms. That with no reservoir has each cell at the potentials that favour it least, of those that the two crystals allow. A relaxation has settled once its forces are under 0.12 eV/Å and the next step promises under 0.03 eV, or once they are under 0.35 eV/Å and two steps have gained under 0.03 eV.", "check_against_measurements": {"summary": "This method failed its comparison with measurements on such contacts. Against 47 published barriers of cleanly laid contacts on III–V crystals, nearly all pure metals and two on an antimony-covered face, it was 0.30 eV off (root mean square), and 0.19 eV too low on average. The difference between two contacts on one crystal was 0.22 eV off, which is worse than the 0.17 eV of predicting none, though the difference between two semiconductors under one metal did beat that. These compounds, the ordered alloys and interface energies are unchecked. So these values are this method's, and aren't known to be a real contact's.", "properties": {}}, "notes": ["with one cell, the barrier is that of the arrangement found, and another search could give a different one", "arsenic's chemical potential is against its layers as r²SCAN relaxed them, which lie much further apart than in grey arsenic", "every interface is clean and at 0 K; the search lets the outer 3 to 4 Å of each crystal mix, which for a reactive metal can take up most or all of the contact, as that may be only 11 Å thick", "the search is short and can miss the lowest arrangement, and the barriers have no image lowering or band bending", "the k-mesh is shifted to leave out the zone's centre, so states at a band's very edge aren't sampled; a negative barrier means that the Fermi level lies in the band, and its size is rough", "VASP supplied the band edges' small steps from the k-mesh to the true extrema, and the spin–orbit shift"], "caution": "Some of these results are doubtful; see the notes after them.", "electron_barrier_eV": 1.55, "hole_barrier_eV": 0.21, "hse06_band_gap_eV": 1.76, "interface_energy_J_per_m2": 1.35, "interface_energy_with_no_reservoir_J_per_m2": 1.42, "values_are": "means over the cells", "cells_without_a_result": 0, "barrier_standard_error_eV": 0.14, "barrier_standard_error_is": "from the 0.14 eV by which such a contact's cells usually scatter", "chemical_potentials_against_the_elements_eV": {"B": -0.1, "As": -0.1, "Nb": -1.6}, "cells": [{"contact_face": "(010)", "contact_strains_percent": [6.9, 2.6], "area_angstrom2": 45.8, "formula": "As36B56Nb24", "electron_barrier_eV": 1.55, "hole_barrier_eV": 0.21, "interface_energy_J_per_m2": 1.35, "k_mesh": [4, 4, 1], "largest_force_eV_per_angstrom": 0.059, "relaxation_settled": true, "thickest_mixed_layer_angstrom": 0.0, "contact_atoms": 48, "contact_atoms_over_3.6_angstrom_from_the_semiconductors": 32, "structure_from_the_learned_potential": {"lattice_angstrom": [[6.769, 0.0, 0.0], [0.0, 6.769, 0.0], [-0.011, 1.689, 34.408]], "species": ["Nb", "Nb", "Nb", "Nb", "B", "B", "B", "B", "B", "B", "B", "B", "Nb", "Nb", "Nb", "Nb", "As", "As", "As", "As", "B", "B", "B", "B", "As", "As", "As", "As", "B", "B", "B", "B", "As", "As", "As", "As", "B", "B", "B", "B", "As", "As", "As", "As", "B", "B", "B", "B", "As", "As", "As", "As", "B", "B", "B", "B", "As", "As", "As", "As", "B", "B", "B", "B", "As", "As", "As", "As", "B", "B", "B", "B", "As", "As", "As", "As", "B", "B", "B", "B", "As", "As", "As", "As", "Nb", "Nb", "Nb", "Nb", "B", "B", "B", "B", "B", "B", "B", "B", "Nb", "Nb", "Nb", "Nb", "Nb", "Nb", "Nb", "Nb", "B", "B", "B", "B", "B", "B", "B", "B", "Nb", "Nb", "Nb", "Nb"], "cartesian_positions_angstrom": [[5.087, 6.768, -13.544], [1.702, 6.768, -13.544], [1.702, 3.384, -13.544], [5.087, 3.384, -13.544], [0.01, 1.691, -12.835], [3.395, 5.075, -12.835], [3.395, 1.691, -12.835], [0.01, 5.075, -12.835], [1.7, 1.691, -11.861], [1.701, 5.075, -11.861], [5.085, 1.691, -11.861], [5.085, 5.075, -11.861], [3.395, 6.77, -11.064], [0.011, 6.77, -11.064], [0.011, 3.385, -11.064], [3.395, 3.386, -11.064], [3.387, 5.08, -8.984], [6.771, 5.08, -8.984], [6.771, 1.696, -8.985], [3.387, 1.696, -8.985], [5.078, 5.08, -7.777], [1.693, 5.08, -7.778], [1.693, 1.695, -7.778], [5.078, 1.695, -7.778], [5.078, 0.004, -6.584], [5.078, 3.387, -6.584], [1.693, 3.387, -6.584], [1.693, 0.003, -6.584], [3.385, 3.387, -5.385], [3.385, 6.77, -5.385], [0.0, 3.387, -5.385], [0.001, 6.77, -5.385], [3.385, 5.079, -4.19], [3.385, 1.694, -4.191], [0.001, 5.079, -4.19], [0.0, 1.694, -4.191], [5.077, 1.692, -2.992], [5.077, 5.077, -2.992], [1.692, 1.692, -2.992], [1.692, 5.077, -2.992], [5.077, 3.384, -1.795], [5.077, 6.769, -1.795], [1.692, 3.384, -1.795], [1.692, 6.769, -1.795], [0.0, 6.769, -0.598], [0.0, 3.384, -0.598], [3.384, 6.769, -0.598], [3.384, 3.384, -0.598], [0.0, 1.692, 0.598], [0.0, 5.077, 0.598], [3.384, 1.692, 0.598], [3.384, 5.077, 0.598], [1.692, 5.077, 1.795], [1.692, 1.692, 1.795], [5.077, 5.077, 1.795], [5.077, 1.692, 1.795], [1.692, 6.769, 2.992], [1.692, 3.384, 2.992], [5.077, 6.769, 2.992], [5.077, 3.384, 2.992], [3.384, 3.383, 4.187], [3.384, 6.766, 4.188], [-0.0, 3.383, 4.187], [-0.001, 6.767, 4.187], [3.384, 5.074, 5.385], [3.384, 1.691, 5.384], [-0.001, 5.075, 5.385], [-0.0, 1.69, 5.385], [1.691, 5.074, 6.58], [5.076, 1.688, 6.579], [5.076, 5.075, 6.58], [1.692, 1.689, 6.579], [1.692, 3.381, 7.777], [5.075, 3.381, 7.776], [5.076, 6.766, 7.779], [1.691, 6.766, 7.777], [6.768, 6.765, 8.972], [3.384, 3.38, 8.971], [-0.002, 3.38, 8.97], [3.383, 6.765, 8.972], [6.762, 1.689, 10.177], [6.762, 5.073, 10.177], [3.378, 1.689, 10.177], [3.378, 5.073, 10.177], [5.076, 1.687, 12.255], [5.076, 5.071, 12.255], [1.692, 5.071, 12.255], [1.692, 1.687, 12.254], [3.378, 6.763, 13.05], [3.378, 3.378, 13.05], [6.762, 3.378, 13.05], [6.762, 6.763, 13.05], [5.073, 3.379, 14.02], [1.688, 6.763, 14.02], [5.073, 6.763, 14.02], [1.688, 3.379, 14.02], [6.767, 1.686, 14.741], [3.383, 1.686, 14.741], [6.767, 5.071, 14.741], [3.383, 5.071, 14.741], [5.074, 3.381, 16.57], [5.074, 6.765, 16.57], [1.69, 3.381, 16.57], [1.69, 6.765, 16.57], [3.381, 1.687, 17.268], [3.381, 5.072, 17.268], [6.766, 1.687, 17.268], [6.766, 5.072, 17.268], [5.074, 1.688, 18.332], [5.074, 5.072, 18.332], [1.69, 1.688, 18.332], [1.69, 5.072, 18.332], [3.384, 6.764, 19.03], [3.384, 3.38, 19.03], [6.768, 6.764, 19.03], [6.768, 3.38, 19.03]]}, "structure_relaxed_in_r2scan": {"lattice_angstrom": [[6.769, 0.0, 0.0], [0.0, 6.769, 0.0], [-0.01, 1.689, 34.455]], "species": ["Nb", "Nb", "Nb", "Nb", "B", "B", "B", "B", "B", "B", "B", "B", "Nb", "Nb", "Nb", "Nb", "As", "As", "As", "As", "B", "B", "B", "B", "As", "As", "As", "As", "B", "B", "B", "B", "As", "As", "As", "As", "B", "B", "B", "B", "As", "As", "As", "As", "B", "B", "B", "B", "As", "As", "As", "As", "B", "B", "B", "B", "As", "As", "As", "As", "B", "B", "B", "B", "As", "As", "As", "As", "B", "B", "B", "B", "As", "As", "As", "As", "B", "B", "B", "B", "As", "As", "As", "As", "Nb", "Nb", "Nb", "Nb", "B", "B", "B", "B", "B", "B", "B", "B", "Nb", "Nb", "Nb", "Nb", "Nb", "Nb", "Nb", "Nb", "B", "B", "B", "B", "B", "B", "B", "B", "Nb", "Nb", "Nb", "Nb"], "cartesian_positions_angstrom": [[5.084, 6.769, -13.573], [1.7, 6.769, -13.573], [1.7, 3.384, -13.573], [5.084, 3.384, -13.573], [0.007, 1.692, -12.841], [3.391, 5.076, -12.841], [3.391, 1.692, -12.841], [0.007, 5.076, -12.841], [1.698, 1.692, -11.914], [1.698, 5.076, -11.914], [5.083, 1.692, -11.914], [5.083, 5.076, -11.914], [3.391, 6.769, -11.072], [0.007, 6.769, -11.072], [0.007, 3.384, -11.072], [3.391, 3.384, -11.072], [3.385, 5.077, -8.973], [6.769, 5.077, -8.973], [6.769, 1.692, -8.973], [3.385, 1.692, -8.973], [5.077, 5.077, -7.786], [1.693, 5.077, -7.786], [1.693, 1.693, -7.786], [5.077, 1.693, -7.786], [5.077, 0.0, -6.582], [5.077, 3.385, -6.581], [1.693, 3.385, -6.581], [1.693, 0.0, -6.581], [3.385, 3.385, -5.385], [3.385, 6.769, -5.385], [0.0, 3.385, -5.385], [0.0, 6.769, -5.385], [3.385, 5.077, -4.189], [3.385, 1.692, -4.189], [0.0, 5.077, -4.189], [0.0, 1.692, -4.189], [5.077, 1.692, -2.992], [5.077, 5.077, -2.992], [1.692, 1.692, -2.992], [1.692, 5.077, -2.992], [5.077, 3.384, -1.795], [5.077, 6.769, -1.795], [1.692, 3.384, -1.795], [1.692, 6.769, -1.795], [0.0, 6.769, -0.598], [0.0, 3.384, -0.598], [3.384, 6.769, -0.598], [3.384, 3.384, -0.598], [0.0, 1.692, 0.598], [0.0, 5.077, 0.598], [3.384, 1.692, 0.598], [3.384, 5.077, 0.598], [1.692, 5.077, 1.795], [1.692, 1.692, 1.795], [5.077, 5.077, 1.795], [5.077, 1.692, 1.795], [1.692, 6.769, 2.992], [1.692, 3.384, 2.992], [5.077, 6.769, 2.992], [5.077, 3.384, 2.992], [3.384, 3.384, 4.189], [3.384, 6.768, 4.188], [-0.0, 3.384, 4.189], [-0.0, 6.768, 4.188], [3.384, 5.076, 5.387], [3.384, 1.691, 5.386], [-0.001, 5.076, 5.387], [-0.001, 1.691, 5.386], [1.691, 5.075, 6.582], [5.076, 1.69, 6.581], [5.076, 5.075, 6.582], [1.691, 1.691, 6.581], [1.691, 3.382, 7.78], [5.075, 3.382, 7.779], [5.075, 6.767, 7.779], [1.691, 6.767, 7.779], [6.768, 6.766, 8.979], [3.383, 3.382, 8.979], [-0.002, 3.382, 8.979], [3.383, 6.766, 8.979], [6.768, 1.69, 10.17], [6.768, 5.074, 10.17], [3.384, 1.69, 10.17], [3.384, 5.074, 10.17], [5.074, 1.688, 12.256], [5.074, 5.072, 12.256], [1.689, 5.072, 12.256], [1.689, 1.688, 12.256], [3.381, 6.765, 13.071], [3.381, 3.38, 13.071], [6.765, 3.38, 13.071], [6.765, 6.765, 13.071], [5.074, 3.38, 14.051], [1.689, 6.764, 14.051], [5.074, 6.764, 14.051], [1.689, 3.38, 14.051], [6.766, 1.687, 14.737], [3.381, 1.687, 14.737], [6.766, 5.072, 14.737], [3.381, 5.072, 14.737], [5.074, 3.38, 16.6], [5.074, 6.765, 16.6], [1.69, 3.38, 16.6], [1.69, 6.765, 16.6], [3.382, 1.688, 17.272], [3.382, 5.073, 17.272], [6.766, 1.688, 17.272], [6.766, 5.073, 17.272], [5.074, 1.688, 18.341], [5.074, 5.073, 18.341], [1.689, 1.688, 18.341], [1.689, 5.073, 18.341], [3.381, 6.765, 19.039], [3.381, 3.38, 19.039], [6.766, 6.765, 19.039], [6.766, 3.38, 19.039]]}}], "notes_on_the_results": {"notes": ["at hole barriers under 0.23 eV the Fermi level is inside r²SCAN's own valence band, whose holes may hold the barrier up", "the search could add or remove atoms at the chemical potentials given, as if from a reservoir, and the interface energy includes what that gained; had the two crystals been their only source, with pure elements left over, the same cells would give 1.42 J/m², or less if those elements reacted in turn"]}, "run_times": ["structure search with the learned potential PET-MAD, 5 runs (110 to 206 atoms): 448 to 1,312 s each on 16 vCPUs (AMD EPYC, Intel Xeon).", "r²SCAN relaxation in our DFT code (116 atoms): 56 s on 16 vCPUs (AMD EPYC).", "r²SCAN single point in our DFT code (116 atoms): 216 s on 16 vCPUs (AMD EPYC)."]}